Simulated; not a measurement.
{"formula": "Rb2PmSmTe4", "space_group": "P2/m", "property": "effective masses", "method": {"name": "r²SCAN+rVV10 without spin–orbit coupling or phonons, as the bare bands' conductivity masses, averaged over each edge's carriers at 300 K", "program": "Our DFT code and BoltzTraP2 26.3.1", "known_error": "We have no test with 4f electrons in the core, and in our tests against HSE06 with spin–orbit coupling, r²SCAN's mean masses were 8% off for the electrons of 12 semiconductors and 13% off for the holes of nine, which were mostly too light."}, "notes": ["A carrier's mass is the harmonic mean over directions.", "The distance to the next band is the least at one k-point, among the states within 0.1 eV of the edge.", "Spin–orbit coupling on its heavy atoms can change the masses markedly.", "Real 4f levels, which are left out, can lie within the gap, and then take the place of a band edge.", "Spin–orbit coupling splits a degenerate valence top, and can make the holes' density-of-states mass lighter.", "Coordinates of k are in the reciprocal axes of the conventional cell.", "The remaining notes are on the crystal's structure and ground state.", "Pm and Sm are calculated as trivalent, with their 4f electrons held in the core, so those moments and levels are left out. Their PAW files are pslibrary's, regenerated with an added f projector that was set by agreement with VASP.", "Sm's empty 4f level may really lie below the conduction band, and narrow the gap.", "The gap in r²SCAN+rVV10 is typically 20 to 30% too narrow, by our tests.", "With spin–orbit coupling a gap in r²SCAN+rVV10 is usually too narrow, so it needn't be nearer the real one than the gap without.", "The ground state's values with spin–orbit coupling are our DFT code's without it, plus the changes that VASP finds in r²SCAN, since our DFT code can't add it with our PAW files that hold 4f electrons in the core."], "caution": "The crystal's structure or ground state is in some doubt; see the notes after the results.", "values": {"electron_mass_mₑ": 0.5, "electron_masses_by_direction_mₑ": {"at 2° from the normal to the ab plane": 0.73, "across that direction": 0.43}, "electron_density_of_states_mass_mₑ": 1.2, "effective_density_of_conduction_states_at_300_K_per_cm3": 3.4e+19, "conduction_bottom_at": "zone-boundary point k = (0.5, 0.5, −0.5)", "distance_to_the_next_conduction_band_eV": 0.0, "hole_mass_mₑ": 0.54, "hole_masses_by_direction_mₑ": {"along b": 0.39, "along a": 0.39, "normal to the ab plane": 2.3}, "hole_density_of_states_mass_mₑ": 1.1, "effective_density_of_valence_states_at_300_K_per_cm3": 2.7e+19, "valence_top_at": "Γ", "distance_to_the_next_valence_band_eV": 0.0}, "structure": {"cell": {"a": 7.911, "b": 4.567, "c": 8.849, "beta": 107.34}, "sites": [["Rb", "1a", 0, 0, 0], ["Rb", "1e", 0.5, 0.5, 0], ["Pm", "1f", 0, 0.5, 0.5], ["Sm", "1g", 0.5, 0, 0.5], ["Te", "2m", 0.2368, 0, 0.7066], ["Te", "2n", 0.266, 0.5, 0.2941]], "relaxed_in": "r²SCAN+rVV10", "starting_structure": "a calculated one from the Alexandria database"}, "ground_state": {"method": "r²SCAN+rVV10", "program": "our DFT code", "energy_above_hull_meV_per_atom": 0, "magnetic_order_without_4f_moments": "none"}, "notes_on_the_results": {"notes": ["The conduction band comes within 0.02 eV of its bottom at Γ too.", "Two bands meet at the valence top, to within 5 meV.", "The remaining notes are on the crystal's structure and ground state.", "The ground state's band edges weren't searched for again with spin–orbit coupling, so its gap with that may be too wide."]}, "run_times": {"this_property": ["Our DFT code, r²SCAN+rVV10 single point with band energies (8 atoms, 32 k-points, bands at 52 k-points): 26 s on 4 vCPUs (Intel Xeon).", "Our DFT code, r²SCAN+rVV10 single point with band energies, 5 runs (8 atoms, 32 k-points): from 12 s (bands at 260 k-points) to 23 s (bands at 320 k-points) on 16 vCPUs (Intel Xeon), summing to 94 s.", "BoltzTraP2, band interpolation and Boltzmann transport (8 atoms, 5 bands, 814 irreducible k-points): 21 s on 4 vCPUs (AMD EPYC).", "Together these used 28 vCPU-minutes."]}}